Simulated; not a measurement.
{"formula": "UOIBr", "space_group": "Pc", "property": "Bader charges", "method": {"name": "r²SCAN+rVV10, with Bader's analysis of the density", "program": "our DFT code", "known_error": "In our tests on over 100 crystals, our DFT code's and VASP's mean charges of an element differed by 0.01 e in the median, and by about 0.3 e at most, in perchlorates, where our DFT code's match a calculation with all the electrons."}, "notes": ["A Bader charge is not an oxidation state: in a salt it's usually smaller, and in an alloy it also counts how the atoms share the space.", "Our own script averages the atoms' charges, and gives any maximum of the density on a bond between two like atoms of a non-metal or metalloid to those atoms.", "The values leave out spin–orbit coupling.", "The remaining notes are on the crystal's structure and ground state.", "A partly filled 5f shell has several states in r²SCAN, and a calculation can end in one that is up to 0.1 eV per atom above the lowest, with another gap and another ranking of the magnetic orders. An order of the 5f electrons can distort a crystal far more here than it really does: in our tests it strained a cubic one by 3.5%.", "The ground state's moments on uranium are the spins alone, without the orbital moments that spin–orbit coupling brings. The real moments on uranium, and their order, may be quite different, or they may vanish.", "r²SCAN puts the filled 5f levels of uranium too high and the empty ones too low, so the real gap may be much wider than r²SCAN's, as it was by 1.5 to 2 eV in our tests of three dioxides.", "With spin–orbit coupling a gap in r²SCAN+rVV10 is usually too narrow, so it needn't be nearer the real one than the gap without.", "r²SCAN+rVV10 can choose the wrong magnetic order, or give one to a crystal that really has none."], "values": {"mean_charges_e": {"U": 2.34, "O": -1.23, "I": -0.5, "Br": -0.61}, "mean_basin_volumes_Å3": {"U": 18.3, "O": 11.6, "I": 39.7, "Br": 33.6}}, "structure": {"cell": {"a": 7.994, "b": 3.891, "c": 6.926, "beta": 106.53}, "sites": [["U", "2a", 0, 0.233, 0], ["O", "2a", 0.0005, 0.2396, 0.6414], ["I", "2a", 0.304, 0.2575, 0.4139], ["Br", "2a", 0.7311, 0.2618, 0.2272]], "relaxed_in": "r²SCAN+rVV10", "starting_structure": "a calculated one from the Alexandria database"}, "ground_state": {"method": "r²SCAN+rVV10", "program": "our DFT code", "energy_above_hull_meV_per_atom": 0, "magnetic_order": "ferromagnetic", "kind_of_order_is_decided_in_this_method": false}, "notes_on_the_results": {"notes": ["The remaining notes are on the crystal's structure and ground state.", "The crystal's relaxation began in space group R3m with 4 atoms in the primitive cell, and didn't keep that symmetry."]}, "run_times": {"this_property": ["Our DFT code, r²SCAN+rVV10 single point with Bader charges (16 atoms, 120 k-points, spin-polarised): 5.8 min on 16 vCPUs (Intel Xeon)."]}}